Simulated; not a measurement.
{"formula": "HfS2", "space_group": "P-3m1", "property": "Raman spectrum", "method": {"name": "harmonic modes at Γ, from force constants by displacements in r²SCAN+rVV10, and Born charges and Raman tensors by perturbation theory in r²SCAN, with Placzek's formula for a powder's areas at 532 nm and 300 K, off resonance", "program": "The DFT code, with our own scripts for the modes, their symmetries and their areas", "known_error": "In our tests on 40 insulators, half of 110 measured Raman lines were met within 1.4%, and nine in ten within 7%; the line of largest area was the one that is measured strongest in 8 of 10 crystals (whose spectra we took from memory), and no efficiency was set against a measured one."}, "notes": ["Strongest means of largest area. Widths aren't calculated, and a narrow line may stand taller.", "The values leave out spin–orbit coupling.", "The remaining notes are on the crystal's structure and ground state.", "The gap in r²SCAN+rVV10 is typically 20 to 30% too narrow, by our tests."], "caution": "Some of these results are doubtful; see the notes after them.", "values": {"lines_allowed_by_symmetry": 2, "strongest_line_cm-1": 335, "strongest_line_percent_of_area": 78, "strongest_line_efficiency_1e-9_per_cm_per_sr": 2100, "total_efficiency_1e-9_per_cm_per_sr": 2700, "lines": [{"frequency_cm-1": 264, "symmetry": "Eg", "area_percent_of_strongest": 29, "kinetic_energy_and_motion": "S 100%"}, {"frequency_cm-1": 335, "symmetry": "A1g", "area_percent_of_strongest": 100, "kinetic_energy_and_motion": "S 100%"}], "optical_modes_by_where_symmetry_allows_them": {"Raman": "A1g + Eg", "infrared": "A2u + Eu"}, "mean_electronic_permittivity": 7.49}, "measured": ["Measured: electronic permittivity 6.2 (in the basal plane).", "Measured: electronic permittivity 6.2 (in the basal plane, infrared reflectivity)."], "structure": {"cell": {"a": 3.63, "c": 5.879}, "sites": [["Hf", "1a", 0, 0, 0], ["S", "2d", "1/3", "2/3", 0.2446]], "relaxed_in": "r²SCAN+rVV10", "starting_structure": "a calculated one from the Materials Project"}, "ground_state": {"method": "r²SCAN+rVV10", "program": "dft", "energy_above_hull_meV_per_atom": 0, "magnetic_order": "none"}, "notes_on_the_results": {"notes": ["With a least direct gap of only 2.18 eV in r²SCAN+rVV10, the Raman strengths are rough, and in our test a gap of 1.2 eV gave ZnO the wrong strongest line. They grow fast as a gap narrows, so any error in the gap shows in them, and a laser of 2.33 eV that is near the real gap, or above it, gives other strengths, by resonance.", "A separate calculation of its harmonic spectrum, by frozen waves, found no imaginary mode at its own wavevectors.", "The remaining notes are on the crystal's structure and ground state.", "Only estimates put some other structures of this formula higher, so one may still be lower. They rest on stored DFT results in the DFT code's r²SCAN, shifted by a fit to the scale of the DFT code's r²SCAN+rVV10. Only the shift depends on structures that a learned potential relaxed."]}, "run_times": {"this_property": ["r²SCAN+rVV10 finite-difference Γ-point phonons with their ground state (3 atoms, 288 k-points): 48 s on 4 vCPUs (Intel Xeon).", "r²SCAN DFPT permittivity and Born charges with their ground state (3 atoms, 288 k-points, 288-point k-mesh for the field's response in a reduced basis): 1.7 min on 4 vCPUs (AMD EPYC).", "r²SCAN DFPT Raman tensors and χ⁽²⁾ with their ground state (3 atoms, 196 k-points, 1,152-point k-mesh for the field's response in a reduced basis): 4.5 min on 16 vCPUs (AMD EPYC).", "Together these used 82 vCPU-minutes."]}}